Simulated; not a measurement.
{"formula": "Y2O3", "space_group": "Ia-3", "property": "an insulator's quasiparticle gap, as photoemission measures it", "method": {"name": "G₀W₀, starting from the crystal as relaxed in r²SCAN", "program": "dft", "settings": {"start": "r²SCAN"}, "as_run": ["G₀W₀ from r²SCAN, by the DFT code, on the structure that r²SCAN relaxed in the DFT code, with the screening's full dependence on frequency and without spin–orbit coupling or phonons."], "by_quantity": ["band gap, least direct gap: G₀W₀ from r²SCAN"], "in_general": "One step of many-body perturbation theory corrects a starting functional's band edges for screened exchange and correlation. Excitons, phonons and spin–orbit coupling, which usually lower absorption edges, are left out. Started from r²SCAN it averaged 0.1 eV above 24 simple solids' measured gaps, and started from HSE06 0.3, scattering by 0.2. From r²SCAN, shallow filled d levels left gaps too narrow, by 1.4 eV in CuCl and 0.5 in ZnO, probably partly because our basis is incomplete. The DFT code calculates the quasiparticle levels. Our own scripts extrapolate them in plane waves and k-points, interpolate the corrections onto the crystal's denser bands, and for heavy atoms may estimate spin–orbit coupling from its effect in r²SCAN."}, "notes": ["G₀W₀ from r²SCAN, by the DFT code, on the structure that r²SCAN relaxed in the DFT code, with the screening's full dependence on frequency and without spin–orbit coupling or phonons."], "values": {"band_gap_by_G₀W₀_from_r²SCAN_in_eV": 6.21, "least_direct_gap_by_G₀W₀_from_r²SCAN_in_eV": 6.23, "excess_of_the_least_direct_gap_over_the_band_gap_by_G₀W₀_from_r²SCAN_in_eV": 0.02}, "structure": {"cell": {"a": 10.61}, "sites": [["Y", "8a", 0, 0, 0], ["Y", "24d", 0.2825, 0, 0.25], ["O", "48e", 0.0983, 0.1408, 0.6299]], "relaxed_in": "r²SCAN", "starting_structure": "a measured one from the Crystallography Open Database"}, "notes_on_the_results": {"notes": ["Band gap by G₀W₀: 6.21 eV, indirect, from H to Γ. The least direct gap is 6.23 eV, at Γ. Other k-points, in another valley or along a flat band, lie so near an edge in energy that whether the gap is direct is too close to tell. Taken at face value, the valence band is about as high at a point near k = (0.53, 0, 0) as at H. In r²SCAN the valence-band top is at a point near k = (0.53, 0, 0), where G₀W₀'s band is too near its own top to tell which is higher. Here k is in the reciprocal axes of the conventional cell.", "In r²SCAN, G₀W₀'s two edge states lie 4.69 eV apart. With bare exact exchange in place of r²SCAN's exchange and correlation they would lie 13.7 eV apart, so screening takes back 7.5 eV. The quasiparticles' weights Z are 0.77 at the top and 0.84 at the bottom.", "Convergence: 8 k-points, with the screening and the empty bands cut off at 100 eV, give an unconverged 5.64 eV. Extrapolating the mesh, from 2 and 8 points, changes that by +0.01 eV. Extrapolating the basis, by runs with harder PAW files and cutoffs of up to 260 eV on a coarser mesh, and by a remainder that is fitted to higher cutoffs in small cells, changes it by +0.56 eV. The numerical error is about ±0.09 eV, mostly from the basis.", "Spin–orbit coupling changes r²SCAN's gap by under 0.02 eV."], "on_the_method": {"caveats": ["The numerical error is about ±0.09 eV, mostly from the basis."], "uncertainty_of_the_calculation": {"band gap": "0.09 eV"}}}, "run_times": {"this_calculation": ["G₀W₀@r²SCAN quasiparticle energies with their ground state, 2 runs (40 atoms, 1,516 bands, 100 eV screening cutoff): 4.0 min (1 k-point) and 12 min (2 k-points) on 4 vCPUs (AMD EPYC).", "G₀W₀@r²SCAN quasiparticle energies with their ground state, 3 runs (40 atoms): from 4.7 min (1 k-point, 1,619 bands, 105 eV screening cutoff) to 13 min (2×2×2 k-mesh, 1,516 bands, 100 eV screening cutoff) on 16 vCPUs, summing to 24 min.", "G₀W₀@r²SCAN quasiparticle energies with their ground state (40 atoms, 1 k-point, 5,845 bands, 260 eV screening cutoff): 20 min on 60 vCPUs (AMD EPYC).", "r²SCAN+SOC single point with band energies (40 atoms, 3×3×3 k-mesh, with a search for the band edges over many further k-points): 25 min on 16 vCPUs (Intel Xeon).", "r²SCAN single point with band energies (40 atoms, 3×3×3 k-mesh, bands at 1 k-point): 10 s on 4 vCPUs (AMD EPYC).", "Together these used 33 vCPU-hours."]}}